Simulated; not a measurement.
{"formula": "LiFeAs2O7", "space_group": "C2", "property": "dielectric response", "method": {"name": "r²SCAN+U (U = 2.5 eV on Fe) finite displacements for the vibrations and the Born charges, by forces and Berry phases, and HSE06 perturbation theory for the electronic permittivity, at 0 K, in its magnetic order", "program": "dft", "known_error": "In our tests of this method on magnetic insulators in which HSE06 gave a value, most of them with a U, the electronic permittivity was typically 5% from the measured one (12 crystals, whose mean errors reached 10%), and the static one typically 7% (15, many measured at room temperature, whose mean errors reached 21%)."}, "notes": ["Perturbation theory here doesn't take r²SCAN with spin, so the electronic permittivity is HSE06's, on the same structure.", "The indices and the reflectance, at normal incidence, hold well below the gap and above the vibrations, and the polarisability is by Clausius and Mossotti's relation. A single permittivity is a mean over directions, and the single index and the reflectance follow from the mean electronic permittivity. The principal indices are listed lowest first, and the birefringence is their spread.", "Tensors have x along a and y in the plane of a and b, and a Born tensor is that of the atom at its site's listed position, with a row for each direction of the field. An element's sites are numbered in the structure's order.", "The listed frequencies are harmonic, at Γ and transverse, with each degenerate set given once. Stability away from Γ wasn't calculated.", "The remaining notes are on the crystal's structure and ground state.", "In our tests on oxides, the gap in r²SCAN with a U missed measured ones by 0.5 eV on average, and was about as often too wide as too narrow.", "r²SCAN+U can choose the wrong magnetic order, or give one to a crystal that really has none."], "caution": "Some of these results are doubtful; see the notes after them.", "structure": {"cell": {"a": 6.698, "b": 8.316, "c": 4.759, "beta": 104.14}, "sites": [["Li", "2a", 0, 0, 0], ["Fe", "2a", 0, 0.6231, 0], ["As", "4c", 0.2164, 0.2864, 0.4078], ["O", "2b", 0, 0.2065, 0.5], ["O", "4c", 0.1073, 0.8063, 0.2759], ["O", "4c", 0.169, 0.4666, 0.2564], ["O", "4c", 0.251, 0.6429, 0.8251]], "relaxed_in": "r²SCAN+U (U = 2.5 eV on Fe)", "starting_structure": "a calculated one from the Materials Project"}, "values": {"static_permittivity": null, "electronic_permittivity": 3.48, "ionic_permittivity": null, "refractive_index": 1.86, "principal_refractive_indices": [1.852, 1.859, 1.883], "birefringence": 0.032, "reflectance_below_the_gap": 0.091, "electronic_polarisability_Å3_per_formula_unit": 13.9, "static_permittivity_tensor": null, "electronic_permittivity_tensor": [[3.43, 0, 0], [0, 3.46, 0], [0, 0, 3.55]], "born_charges_e": [{"site": "Li", "mean": 1.21, "tensor": [[1.15, 0, 0.11], [0, 1.32, 0], [0.15, 0, 1.15]]}, {"site": "Fe", "mean": 4.06, "tensor": [[3.78, 0, 0.28], [0, 4.03, 0], [-0.02, 0, 4.36]]}, {"site": "As", "mean": 4.1, "tensor": [[4.42, -0.29, -0.24], [-0.54, 3.86, -0.57], [0.01, -0.35, 4.0]]}, {"site": "O1", "mean": -1.98, "tensor": [[-3.52, 0, 0.67], [0, -1.15, 0], [0.7, 0, -1.27]]}, {"site": "O2", "mean": -1.91, "tensor": [[-1.65, -0.16, -0.62], [-0.27, -1.59, -0.52], [-0.57, -0.4, -2.49]]}, {"site": "O3", "mean": -1.99, "tensor": [[-1.34, 0.54, -0.31], [0.57, -2.77, 1.03], [-0.38, 1.1, -1.87]]}, {"site": "O4", "mean": -1.83, "tensor": [[-2.14, -0.48, 0.64], [-0.42, -1.61, 0.46], [0.53, 0.46, -1.75]]}], "infrared_active_frequencies_cm-1": [18, 99, 134, 174, 188, 200, 213, 216, 259, 268, 293, 297, 336, 345, 347, 364, 378, 383, 410, 426, 469, 474, 531, 777, 815, 818, 845, 868, 909, 922], "permittivity_that_each_adds": null, "other_optical_frequencies_cm-1": [], "highest_polar_longitudinal_frequency_cm-1": 999}, "ground_state": {"method": "r²SCAN+U", "program": "dft", "energy_above_hull_meV_per_atom": 0, "magnetic_order": "antiferromagnetic"}, "notes_on_the_results": {"notes": ["The static permittivity is too unsure to count as a result. A polar vibration, at 18 cm⁻¹, is too near zero to tell whether the crystal would distort, since for such a vibration a real frequency under 41 cm⁻¹ can't be told from an imaginary one. As calculated, the static permittivity would be 8.53 along b, and from 10.7 to 134 in the plane of a and c, with a mean of 51.0. The polar vibrations' mean frequency, weighted by what each adds and taken over inverse squares, is only roughly 20 cm⁻¹.", "The lowest optical vibration's kinetic energy is 49% O and 46% Li, and the highest one's 94% O.", "The stiffness against its softest strain is too small, or too uncertain, to tell whether the structure is mechanically stable.", "For comparison, the crystal was relaxed again and calculated wholly in PBEsol, with a U of 3.5 eV on Fe. Its volume there is 0.1% larger. Its gap on the k-mesh is then 2.51 eV. That gives a mean electronic permittivity of 4.26 and no firm static one, with the lowest vibration at 34i cm⁻¹. That relaxation, and any run in PBEsol with phonons or Berry phases, count in this record's times, but not in its values."]}, "run_times": {"this_property": ["r²SCAN+U finite-difference Γ-point phonons with their ground state (22 atoms, 45 k-points, spin-polarised): 5.3 min on 16 vCPUs (AMD EPYC).", "r²SCAN+U single point with Berry-phase polarisation, 37 runs (22 atoms, 75 k-points, spin-polarised): 13 to 30 s each on 16 vCPUs, summing to 14 min.", "HSE06 single point (22 atoms, 12 k-points, spin-polarised): 25 s on 16 vCPUs (AMD EPYC).", "HSE06 DFPT permittivity and Born charges with their ground state (22 atoms, 12 k-points, further k-points of its own for the field's response, spin-polarised): 3.5 min on 16 vCPUs (AMD EPYC).", "PBEsol+U single point (22 atoms, 45 k-points, spin-polarised): 19 s on 4 vCPUs (AMD EPYC).", "PBEsol+U single point (22 atoms, 144 k-points, spin-polarised): 16 s on 16 vCPUs (AMD EPYC).", "PBEsol+U relaxation (22 atoms, 45 k-points, spin-polarised, 6 steps): 16 s on 16 vCPUs (AMD EPYC).", "PBEsol+U single point with band energies, 3 runs (22 atoms, 144 k-points, spin-polarised): from 22 s (bands at 45 k-points) to 34 s (bands at 75 k-points) on 16 vCPUs (AMD EPYC), summing to 78 s.", "PBEsol+U DFPT Γ-point phonons, permittivity and Born charges with their ground state (22 atoms, 75 k-points, further k-points of its own for the field's response, spin-polarised): 1.9 min on 16 vCPUs (AMD EPYC).", "Together these used 7.1 vCPU-hours."]}}